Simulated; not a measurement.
{"formula": "TaNiIr", "space_group": "C2/m", "property": "Bader charges", "method": {"name": "r²SCAN, with Bader's analysis of the density", "program": "our DFT code", "known_error": "In our tests on over 100 crystals, our DFT code's and VASP's mean charges of an element differed by 0.01 e in the median, and by about 0.3 e at most, in perchlorates, where our DFT code's match a calculation with all the electrons."}, "notes": ["Sites are numbered by element in the order of the structure's list, and are given only where an element's atoms differ by 0.05 e or more.", "A Bader charge is not an oxidation state: in a salt it's usually smaller, and in an alloy it also counts how the atoms share the space.", "Our own script averages the atoms' charges, and gives any maximum of the density on a bond between two like atoms of a non-metal or metalloid to those atoms.", "Electrons between the atoms, as in an electride, count as an atom's unless the density has a maximum there.", "The values leave out spin–orbit coupling."], "structure": {"cell": {"a": 8.457, "b": 3.918, "c": 5.351, "beta": 104.81}, "sites": [["Ta", "4i", 0.3547, 0, 0.1937], ["Ni", "2a", 0, 0, 0], ["Ni", "2c", 0, 0, 0.5], ["Ir", "4i", 0.3255, 0, 0.6888]], "relaxed_in": "r²SCAN", "starting_structure": "a calculated one from the Alexandria database"}, "values": {"mean_charges_e": {"Ta": 1.53, "Ni": -0.23, "Ir": -1.3}, "charges_of_unlike_sites_e": {"Ni1": -0.27, "Ni2": -0.18}, "mean_basin_volumes_Å3": {"Ta": 12.2, "Ni": 11.8, "Ir": 18.8}}, "ground_state": {"method": "r²SCAN", "program": "our DFT code", "energy_above_hull_meV_per_atom": 41, "magnetic_order": "none"}, "run_times": {"this_property": ["Our DFT code, r²SCAN single point with Bader charges (6 atoms, 972 k-points): 89 s on 4 vCPUs (Intel Xeon)."]}}